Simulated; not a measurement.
{"formula": "Tl3NiMn2F9", "space_group": "P-3m1", "property": "relaxed structure and formation energy", "method": {"name": "r²SCAN+U (U = 2.4 eV on Ni and 1.7 eV on Mn)", "program": "our DFT code", "known_error": "On oxides and halides with a U in our tests, it missed measured formation enthalpies by 0.03 eV per atom and volumes by 1% on average. Its competing phases and elements may have used any of our builds. Put on one zero, their energies agreed within 0.13 meV per atom in nine of ten, but about one magnetic run in fifty ended in another state."}, "notes": ["A learned potential took the relaxation's first steps, and DFT finished it. No distortion of lower symmetry was looked for, except any that an order of spins or orbitals brings, so the crystal may be unstable against one.", "The values with spin–orbit coupling rest on a further run, with no atom moved and the spins started along c. All the others leave it out. In our tests on six compounds, our DFT code and VASP differed by 0.01 eV per atom on average in the coupling's effect on the formation energy.", "The hull is built from a list of measured and predicted phases of these elements, in the same method. Most of those were relaxed by a learned potential and then loosely by DFT, which in a few left the potential's cell as it was.", "The energies of the metals with a U, and of O₂, F₂ and Cl₂, each have a shift that is fitted to measured formation enthalpies.", "In our tests on fluorides of Cr and Co, the method favoured the metal's higher valence by about 0.2 eV per metal atom, which bears on the energy above the hull.", "A label such as Tl1 counts that element's sites, in the structure's order.", "The formation energy is relative to hcp Tl, Ni's fitted energy, Mn's fitted energy and F₂'s fitted energy.", "Our list of phases has no other structure of this formula, so none was compared.", "Its gap is called direct or indirect in the zone of the magnetic cell, which is twice as large as the crystal's primitive cell and folds its bands.", "In our tests on five chlorides and bromides, the gap in r²SCAN with a U was up to 1.5 eV too narrow. We have tested no fluoride, whose gap may be several eV too narrow.", "With spin–orbit coupling a gap in r²SCAN+U is usually too narrow, so it needn't be nearer the real one than the gap without.", "r²SCAN+U can choose the wrong magnetic order, or give one to a crystal that really has none."], "caution": "Some of these results are doubtful; see the notes after them.", "structure": {"cell": {"a": 5.92, "c": 7.257}, "sites": [["Tl", "1a", 0, 0, 0], ["Tl", "2d", "1/3", "2/3", 0.3356], ["Ni", "1b", 0, 0, 0.5], ["Mn", "2d", "1/3", "2/3", 0.8278], ["F", "3e", 0.5, 0, 0], ["F", "6i", 0.1624, 0.8376, 0.6607]], "relaxed_in": "r²SCAN+U (U = 2.4 eV on Ni and 1.7 eV on Mn)", "before_relaxation": {"source": "a calculated one from the Alexandria database", "space_group": "P-3m1", "cell": {"a": 6.016, "c": 7.373}, "sites": [["Tl", "1a", 0, 0, 0], ["Tl", "2d", "1/3", "2/3", 0.3346], ["Ni", "1b", 0, 0, 0.5], ["Mn", "2d", "1/3", "2/3", 0.8276], ["F", "3e", 0.5, 0, 0], ["F", "6i", 0.162, 0.838, 0.6603]]}}, "values": {"formation_energy_eV_per_atom": -2.451, "energy_above_hull_meV_per_atom": 0, "band_gap_eV": 3.52, "gap_is_direct": true, "least_direct_gap_eV": 3.52, "density_g_per_cm3": 7.18, "volume_Å3_per_atom": 14.68, "magnetic_order": "antiferromagnetic", "kind_of_order_is_decided_in_this_method": true, "net_moment_μB_per_formula_unit": 0.0, "formation_energy_with_spin_orbit_eV_per_atom": -2.411, "band_gap_with_spin_orbit_eV": 3.39, "dimensions_of_bonding": 3, "is_polar": false, "nearest_neighbours_Å": {"Ni–F": 2.03, "Mn–F": 2.12, "Tl–F": 2.94}, "neighbours": {"Tl1": "12 F (6 at 2.96 and 6 at 2.97 Å) [TlF₁₂ cuboctahedron]", "Tl2": "12 F (3 at 2.94, 6 at 2.96 and 3 at 2.98 Å) [TlF₁₂ cuboctahedron]", "Ni": "6 F at 2.03 Å [NiF₆ octahedron]", "Mn": "6 F (3 at 2.12 and 3 at 2.13 Å) [MnF₆ octahedron]", "F1": "2 Mn at 2.12 Å (180° apart) and 4 Tl (2 at 2.96 and 2 at 2.98 Å)", "F2": "1 Ni at 2.03 Å, 1 Mn at 2.13 Å (Ni–F–Mn 180°) and 4 Tl (1 at 2.94, 2 at 2.96 and 1 at 2.97 Å)"}, "shortest_distances_of_other_pairs_Å": {"Tl–Mn": 3.57, "Tl–Ni": 3.62}, "lowest_mixture_of_other_formulas": [{"formula": "TlMnF3", "space_group": "Pm-3m", "share_of_atoms": 0.667, "formation_energy_eV_per_atom": -2.581, "structure_is_from": "the Materials Project"}, {"formula": "TlNiF3", "space_group": "Pm-3m", "share_of_atoms": 0.333, "formation_energy_eV_per_atom": -2.176, "structure_is_from": "the Materials Project"}], "energy_above_that_mixture_meV_per_atom": -5}, "notes_on_the_results": {"notes": ["Through its 12 F, Tl1 shares faces with 6 Tl, 2 Ni and 6 Mn, and corners with 12 Tl. Through its 12 F, Tl2 shares faces with 6 Tl, 3 Ni and 5 Mn, and corners with 12 Tl. Through its 6 F, Ni shares faces with 8 Tl, and corners with 6 Mn. Through its 6 F, Mn shares faces with 8 Tl, and corners with 3 Ni and 3 Mn (Mn–F–Mn 180°).", "Occupations of the d shells' natural orbitals, out of 1 for each spin, with U = 1.7 eV on Mn and 2.4 eV on Ni: Ni, majority 1.00 × 5 and minority 1.00 × 3, 0.11 × 2; Mn, majority 1.00 × 3, 0.99 × 2 and minority 0.07 × 2, 0.02 × 3.", "Its band edges weren't searched for again with spin–orbit coupling, so its gap with that may be too wide."]}, "run_times": {"relaxation_and_ground_state": ["The learned potential PET-OMat, first guess at the structure, which DFT may not use (15 atoms): 11 s on 4 vCPUs (AMD EPYC).", "Our DFT code, r²SCAN+U single point, 10 runs (spin-polarised): from 10 s (15 atoms, 36 k-points, light settings) to 66 s (30 atoms, 24 k-points, light settings) on 4 vCPUs (Intel Xeon), summing to 6.0 min.", "Our DFT code, r²SCAN+U single point, 2 runs (30 atoms, 24 k-points, spin-polarised, light settings): 12 to 25 s each on 16 vCPUs (Intel Xeon).", "Our DFT code, r²SCAN+U relaxation, 4 runs (spin-polarised): from 13 s (30 atoms, 36 k-points, 5 steps) to 39 s (30 atoms, 144 k-points, 2 steps) on 16 vCPUs, summing to 91 s.", "Our DFT code, r²SCAN+U single point with band energies, 3 runs (30 atoms, spin-polarised): from 15 s (36 k-points, bands at 7 k-points) to 65 s (144 k-points, bands at 34 k-points) on 16 vCPUs (Intel Xeon), summing to 2.2 min.", "Our DFT code, r²SCAN+U+SOC single point with band energies (30 atoms, 36 k-points, bands at 7 k-points): 49 s on 16 vCPUs (Intel Xeon).", "Together these used 1.8 vCPU-hours."]}}